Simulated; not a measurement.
{"formula": "NaSc2PaS6", "space_group": "R3", "property": "relaxed structure and formation energy", "method": {"name": "r²SCAN", "program": "dft", "known_error": "On compounds of Pa to Cm in our tests, with or without rVV10, it missed over 50 measured formation enthalpies by 0.07 to 0.08 eV per atom and 147 volumes by 2.2% on average. Its competing phases and elements may have used any of our builds. Put on one zero, their energies agreed within 0.13 meV per atom in nine of ten, but about one magnetic run in fifty ended in another state."}, "notes": ["A learned potential took the relaxation's first steps, and DFT finished it. No distortion of lower symmetry was looked for, except any that an order of spins or orbitals brings, so the crystal may be unstable against one.", "The values with spin–orbit coupling rest on a further run, with no atom moved. All the others leave it out. With Pa to Cm we haven't tested the coupling's effect on the formation energy against measurement, and it can differ much between functionals and between programs.", "The hull is built from a list of measured and predicted phases of these elements, in the same method. Most of those were relaxed by a learned potential and then loosely by DFT, which in a few left the potential's cell as it was.", "In our tests the cohesive energies of 22 transition metals missed by 0.4 eV per atom on average, and a compound carries its elements' errors in proportion.", "In our tests the cohesive energies of Th to Cm missed by up to 1 eV per atom.", "A label such as Sc1 counts that element's sites, in the structure's order.", "The formation energy is relative to bcc Na, hcp Sc (ferromagnetic in r²SCAN, unlike the real metal; the moments lower that metal by about 40 meV per Sc atom), tetragonal Pa and orthorhombic S₈.", "Our list of phases has no other structure of this formula, so none was compared.", "Few compounds of Pa have been made, so a missing competing phase is likelier than usual.", "Protactinium has no stable isotope, so this crystal is radioactive.", "The gap in r²SCAN is typically 20 to 30% too narrow, by our tests.", "With spin–orbit coupling a gap in r²SCAN is usually too narrow, so it needn't be nearer the real one than the gap without."], "values": {"formation_energy_eV_per_atom": -1.923, "energy_above_hull_meV_per_atom": 52, "cohesive_energy_eV_per_atom": 5.25, "band_gap_eV": 2.11, "gap_is_direct": false, "least_direct_gap_eV": 2.13, "density_g_per_cm3": 3.84, "volume_Å3_per_atom": 23.17, "magnetic_order": "none", "formation_energy_with_spin_orbit_eV_per_atom": -1.93, "band_gap_with_spin_orbit_eV": 1.98, "least_direct_gap_with_spin_orbit_eV": 2.0, "dimensions_of_bonding": 3, "is_polar": true, "nearest_neighbours_Å": {"Sc–S": 2.55, "Pa–S": 2.64, "Na–S": 2.78}, "neighbours": {"Na": "6 S (3 at 2.78 and 3 at 2.97 Å) [NaS₆ octahedron, angles 75 to 110°]", "Sc1": "6 S (3 at 2.55 and 3 at 2.62 Å) [ScS₆ octahedron, angles 85 to 94°]", "Sc2": "6 S (3 at 2.56 and 3 at 2.65 Å) [ScS₆ octahedron, angles 81 to 98°]", "Pa": "6 S (3 at 2.64 and 3 at 2.66 Å) [PaS₆ octahedron, angles 81 to 101°]", "S1": "2 Sc at 2.56 and 2.62 Å, 1 Pa at 2.66 Å and 1 Na at 2.97 Å", "S2": "2 Sc at 2.55 and 2.65 Å, 1 Pa at 2.64 Å and 1 Na at 2.78 Å"}, "shortest_distances_of_other_pairs_Å": {"Sc–Pa": 3.52, "Na–Sc": 3.68}, "lowest_mixture_of_other_formulas": [{"formula": "NaScS2", "space_group": "R-3m", "share_of_atoms": 0.4, "formation_energy_eV_per_atom": -2.018, "structure_is_from": "the Materials Project"}, {"formula": "Pa2S5", "space_group": "C2/c", "share_of_atoms": 0.35, "formation_energy_eV_per_atom": -1.766, "structure_is_from": "Alexandria"}, {"formula": "Sc2S3", "space_group": "Fddd", "share_of_atoms": 0.25, "formation_energy_eV_per_atom": -2.197, "structure_is_from": "the Materials Project"}], "energy_above_that_mixture_meV_per_atom": 52}, "structure": {"cell": {"a": 6.689, "c": 17.936}, "sites": [["Na", "3a", 0, 0, 0], ["Sc", "3a", 0, 0, 0.2052], ["Sc", "3a", 0, 0, 0.7133], ["Pa", "3a", 0, 0, 0.5173], ["S", "9b", 0.0272, 0.3455, 0.7841], ["S", "9b", 0.0659, 0.7163, 0.2819]], "relaxed_in": "r²SCAN", "before_relaxation": {"source": "a calculated one from the Alexandria database", "space_group": "R3", "cell": {"a": 6.714, "c": 17.984}, "sites": [["Na", "3a", 0, 0, 0], ["Sc", "3a", 0, 0, 0.2062], ["Sc", "3a", 0, 0, 0.7151], ["Pa", "3a", 0, 0, 0.5194], ["S", "9b", 0.0264, 0.3446, 0.7861], ["S", "9b", 0.069, 0.7198, 0.2837]]}}, "notes_on_the_results": {"notes": ["Through its 6 S, Na shares a face with 1 Sc, edges with 3 Sc, and corners with 3 Sc and 6 Pa. Through its 6 S, Sc1 shares a face with 1 Na, edges with 3 Pa, and corners with 3 Na and 6 Sc (Sc–S–Sc 135 to 146°). Through its 6 S, Sc2 shares a face with 1 Pa, edges with 3 Na, and corners with 6 Sc (Sc–S–Sc 135 to 146°) and 3 Pa. Through its 6 S, Pa shares a face with 1 Sc, edges with 3 Sc, and corners with 6 Na and 3 Sc.", "No moments survive from a start with parallel spins.", "The band gap is indirect, from the zone-boundary point k = (0.5, 0, 0.5) to a point near k = (0.33, 0.17, 0.83). At their nearest, the two edges' k-points lie 0.22 Å⁻¹ apart. The least direct gap lies at the zone-boundary point k = (0.5, 0, 0.5). Here k is in the reciprocal axes of the conventional cell."]}, "run_times": {"relaxation_and_ground_state": ["The learned potential PET-MAD, first guess at the structure, which DFT may not use (10 atoms): 14 s on 4 vCPUs (AMD EPYC).", "r²SCAN single point, 3 runs (10 atoms): from 9 s (3×3×3 k-mesh) to 26 s (50 k-points, spin-polarised) on 4 vCPUs (Intel Xeon), summing to 57 s.", "r²SCAN relaxation (10 atoms, 50 k-points, 5 steps): 21 s on 4 vCPUs (Intel Xeon).", "r²SCAN single point with band energies, 2 runs (10 atoms, 50 k-points): 18 s (bands at 22 k-points) and 20 s (bands at 42 k-points) on 4 vCPUs (Intel Xeon).", "r²SCAN+SOC single point with band energies, 2 runs (10 atoms, 3×3×3 k-mesh): 15 s (bands at 10 k-points) and 15 s (with a search for the band edges over many further k-points) on 16 vCPUs (Intel Xeon).", "Together these used 17 vCPU-minutes."]}}